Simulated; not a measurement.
{"material": "amorphous Hf₀.₈Si₀.₂O₁.₄₅N₀.₃₆ on monolayer MoTe₂", "family": "amorphous insulators on monolayer channels", "design": {"channel": "MoTe2", "host": "Hf", "guest": "Si", "share": 0.2, "nitrogen": 0.2}, "what": "one cell of amorphous Hf₀.₈Si₀.₂O₁.₄₅N₀.₃₆", "formula": "Hf28N12O52Si7", "method": "Quenched from the melt with the learned potential PET-MAD, which also gave the vibrations, and relaxed with its cell in r²SCAN (our DFT code). The gap with vibrations is from one snapshot, so its difference from the gap at rest is noisy. A gap is at Γ. It passes over one filled level for every 20 anions, and up to as many empty ones that are spread over fewer than ten atoms. The optical permittivity is from r²SCAN in VASP.", "check_against_measurements": {"summary": "This method failed its check, against 20 barriers for holes by photoemission on MoS₂ and WS₂ of one or more layers. A change of insulator was 1.31 eV off (root mean square), where 0.5 was allowed and predicting no change gives 1.28. The values were 1.0 eV off, and the worst, one each of TiO₂ and ZnO, 2.5 eV. Three changes of channel on silica were 0.95 eV off, against 0.57. Six conduction edges by internal photoemission were from 0.4 eV too low to 1.4 eV too high. These figures are from before hydrogen was tethered to the anions in the melt. The channel's gap, which the barrier for electrons subtracts, is unchecked, as are the density, the permittivity and the bonds.", "properties": {}}, "caveats": ["By our own rule, a cell is partly crystallised if its cations' strongest Bragg peak is over half a perfect crystal's. Glassy ones have 0.15 to 0.4 of it, and some lie between.", "The hybrid's gaps of these glasses can miss those of real films by about 2 eV either way. Silica's is 9.9 eV against a measured 8.9 (Afanas'ev and Stesmans, 2000)."], "quench_ps": 14.1, "partly_crystallised": false, "density_g_cm3": 7.767, "optical_permittivity_zz": 4.148, "gap_ev": {"r2scan": 3.825, "hse06": 4.765, "dielectric_dependent_pbe0": 5.45, "dielectric_dependent_pbe0_with_vibrations": 5.296}, "cations": {"Hf": {"anions_around": 6.107, "median_bond_angstrom": 2.119}, "Si": {"anions_around": 4.0, "median_bond_angstrom": 1.654}}, "largest_force_left_ev_angstrom": 0.049, "structure_from_learned_potential": {"lattice_angstrom": [[10.989, 0.0, 0.0], [0.0, 10.989, 0.0], [0.0, 0.0, 10.989]], "sites_fractional": [["O", 0.054, 0.8701, 0.3806], ["Hf", 0.103, 0.0171, 0.8018], ["Hf", 0.6556, 0.8668, 0.1318], ["O", 0.0711, 0.5066, 0.7091], ["N", 0.2415, 0.8007, 0.5705], ["O", 0.6555, 0.2614, 0.8173], ["O", 0.2215, 0.3037, 0.6126], ["Hf", 0.4899, 0.1006, 0.1657], ["O", 0.4208, 0.0881, 0.812], ["O", 0.5941, 0.4844, 0.773], ["Hf", 0.2954, 0.7661, 0.7569], ["O", 0.1897, 0.8707, 0.1784], ["O", 0.1944, 0.6566, 0.8817], ["O", 0.4487, 0.7491, 0.4375], ["N", 0.4262, 0.4748, 0.1715], ["Hf", 0.1695, 0.2103, 0.4703], ["O", 0.6768, 0.9819, 0.7406], ["O", 0.093, 0.177, 0.064], ["Hf", 0.5677, 0.1714, 0.4672], ["O", 0.4423, 0.7218, 0.8683], ["O", 0.6743, 0.7363, 0.7201], ["Hf", 0.5912, 0.6066, 0.4017], ["O", 0.967, 0.6262, 0.3067], ["O", 0.8103, 0.1813, 0.0072], ["Si", 0.8907, 0.8689, 0.9236], ["O", 0.6244, 0.4851, 0.0068], ["O", 0.4337, 0.5199, 0.4601], ["N", 0.9828, 0.2238, 0.4353], ["Hf", 0.8362, 0.3586, 0.3759], ["Si", 0.0097, 0.5412, 0.5799], ["Hf", 0.2295, 0.4922, 0.7991], ["Si", 0.3055, 0.4608, 0.0811], ["O", 0.1518, 0.0839, 0.313], ["O", 0.7974, 0.8214, 0.2287], ["O", 0.6856, 0.4757, 0.3154], ["O", 0.7155, 0.7321, 0.4549], ["O", 0.4489, 0.8654, 0.6913], ["Hf", 0.8846, 0.7702, 0.3707], ["O", 0.7609, 0.931, 0.9672], ["O", 0.4844, 0.9207, 0.2163], ["O", 0.381, 0.362, 0.7874], ["Hf", 0.7405, 0.374, 0.678], ["Hf", 0.6994, 0.8718, 0.5879], ["O", 0.5745, 0.9839, 0.4991], ["O", 0.5482, 0.6939, 0.2212], ["Hf", 0.909, 0.1117, 0.5587], ["Hf", 0.0419, 0.2159, 0.2315], ["O", 0.1266, 0.5277, 0.4829], ["Hf", 0.3559, 0.2028, 0.6893], ["Si", 0.3757, 0.0146, 0.9332], ["O", 0.645, 0.4933, 0.5539], ["Hf", 0.5759, 0.8462, 0.8451], ["O", 0.1952, 0.1732, 0.8495], ["N", 0.6678, 0.0504, 0.1615], ["Hf", 0.7346, 0.6186, 0.8523], ["Si", 0.2213, 0.1957, 0.998], ["O", 0.5423, 0.2543, 0.0574], ["N", 0.6453, 0.7307, 0.9831], ["O", 0.3374, 0.0953, 0.5326], ["N", 0.505, 0.2761, 0.6016], ["Hf", 0.393, 0.9148, 0.5241], ["Hf", 0.0568, 0.8557, 0.5802], ["O", 0.5053, 0.9543, 0.9791], ["Si", 0.7817, 0.1482, 0.1491], ["N", 0.3331, 0.1053, 0.0491], ["Hf", 0.1787, 0.7909, 0.0104], ["O", 0.296, 0.9161, 0.3645], ["Hf", 0.532, 0.3618, 0.9093], ["Hf", 0.5719, 0.3679, 0.2034], ["O", 0.8724, 0.737, 0.8633], ["Hf", 0.4763, 0.4578, 0.6307], ["Hf", 0.1079, 0.5136, 0.2893], ["Hf", 0.3742, 0.7794, 0.2545], ["N", 0.8648, 0.925, 0.5314], ["O", 0.7404, 0.2368, 0.4903], ["N", 0.3272, 0.5824, 0.6787], ["O", 0.2442, 0.6518, 0.3184], ["Hf", 0.4964, 0.6285, 0.0384], ["O", 0.3417, 0.7255, 0.0849], ["N", 0.0805, 0.052, 0.6191], ["Hf", 0.7656, 0.1111, 0.8499], ["N", 0.502, 0.2239, 0.3062], ["N", 0.2593, 0.9164, 0.8944], ["O", 0.7495, 0.2761, 0.2244], ["O", 0.1772, 0.5231, 0.1205], ["Hf", 0.2878, 0.6332, 0.4951], ["O", 0.0096, 0.8601, 0.0091], ["O", 0.2581, 0.3368, 0.0119], ["O", 0.8291, 0.4775, 0.7849], ["O", 0.9665, 0.3882, 0.249], ["O", 0.9713, 0.6865, 0.5604], ["O", 0.8948, 0.4523, 0.5364], ["O", 0.0977, 0.8384, 0.7541], ["Si", 0.1622, 0.9377, 0.3051], ["O", 0.3699, 0.5113, 0.9513], ["O", 0.9049, 0.1031, 0.2165], ["O", 0.1801, 0.3274, 0.3281], ["O", 0.9245, 0.9934, 0.8356], ["O", 0.8491, 0.2022, 0.7079]]}, "structure_after_r2scan": {"lattice_angstrom": [[11.023, 0.112, -0.135], [0.112, 10.809, 0.25], [-0.135, 0.25, 11.123]], "sites_fractional": [["O", 0.0533, 0.8696, 0.3766], ["Hf", 0.1041, 0.0185, 0.7969], ["Hf", 0.6527, 0.8663, 0.1294], ["O", 0.0758, 0.5004, 0.7084], ["N", 0.2419, 0.8002, 0.5682], ["O", 0.6577, 0.2626, 0.8154], ["O", 0.2184, 0.2982, 0.6073], ["Hf", 0.4887, 0.1044, 0.1674], ["O", 0.4115, 0.0775, 0.8087], ["O", 0.5993, 0.4917, 0.7798], ["Hf", 0.2937, 0.7639, 0.7563], ["O", 0.1895, 0.869, 0.1757], ["O", 0.1969, 0.6487, 0.8812], ["O", 0.4515, 0.7501, 0.4368], ["N", 0.4192, 0.47, 0.1722], ["Hf", 0.1656, 0.204, 0.4707], ["O", 0.6798, 0.9848, 0.7393], ["O", 0.0919, 0.189, 0.0662], ["Hf", 0.5715, 0.1743, 0.4677], ["O", 0.4416, 0.7235, 0.8713], ["O", 0.6686, 0.7382, 0.7233], ["Hf", 0.5938, 0.6095, 0.4073], ["O", 0.9653, 0.6232, 0.3152], ["O", 0.8055, 0.1834, 0.0068], ["Si", 0.8917, 0.8666, 0.9285], ["O", 0.6238, 0.4791, 0.0205], ["O", 0.4373, 0.5226, 0.4667], ["N", 0.9771, 0.2232, 0.4278], ["Hf", 0.8396, 0.3627, 0.3726], ["Si", 0.0136, 0.5378, 0.5786], ["Hf", 0.2319, 0.4844, 0.8036], ["Si", 0.3017, 0.4646, 0.0762], ["O", 0.1492, 0.0846, 0.3099], ["O", 0.7935, 0.815, 0.2293], ["O", 0.6802, 0.4733, 0.3216], ["O", 0.7181, 0.7344, 0.4597], ["O", 0.4427, 0.8659, 0.6895], ["Hf", 0.8859, 0.7704, 0.3731], ["O", 0.7656, 0.9338, 0.9713], ["O", 0.4836, 0.9197, 0.2135], ["O", 0.3883, 0.3545, 0.7871], ["Hf", 0.755, 0.3809, 0.6848], ["Hf", 0.7034, 0.8716, 0.5891], ["O", 0.5735, 0.9836, 0.5001], ["O", 0.5481, 0.6886, 0.2227], ["Hf", 0.903, 0.1166, 0.5576], ["Hf", 0.0347, 0.2175, 0.2282], ["O", 0.128, 0.5252, 0.4832], ["Hf", 0.3594, 0.2023, 0.6818], ["Si", 0.3692, 0.0131, 0.9367], ["O", 0.6506, 0.4976, 0.5618], ["Hf", 0.5689, 0.8531, 0.8406], ["O", 0.1824, 0.1778, 0.849], ["N", 0.6663, 0.0499, 0.1629], ["Hf", 0.7361, 0.6215, 0.8572], ["Si", 0.2131, 0.2042, 0.9921], ["O", 0.5423, 0.2548, 0.0593], ["N", 0.6463, 0.7312, 0.9814], ["O", 0.3331, 0.0936, 0.5304], ["N", 0.5022, 0.2771, 0.5955], ["Hf", 0.3924, 0.9131, 0.519], ["Hf", 0.0582, 0.8586, 0.5774], ["O", 0.5029, 0.951, 0.9808], ["Si", 0.7816, 0.1459, 0.1485], ["N", 0.3316, 0.1138, 0.0422], ["Hf", 0.1783, 0.7764, 0.0136], ["O", 0.2951, 0.9146, 0.3596], ["Hf", 0.5378, 0.3626, 0.9101], ["Hf", 0.5746, 0.3729, 0.2007], ["O", 0.8702, 0.7417, 0.8592], ["Hf", 0.4825, 0.4599, 0.6365], ["Hf", 0.1113, 0.5139, 0.2889], ["Hf", 0.3747, 0.7783, 0.2538], ["N", 0.8656, 0.9287, 0.5321], ["O", 0.7419, 0.2365, 0.4892], ["N", 0.3289, 0.5796, 0.682], ["O", 0.246, 0.6496, 0.3196], ["Hf", 0.4979, 0.6291, 0.0383], ["O", 0.345, 0.7254, 0.0859], ["N", 0.0797, 0.0551, 0.6136], ["Hf", 0.7693, 0.1107, 0.8516], ["N", 0.5059, 0.2233, 0.3041], ["N", 0.2539, 0.9129, 0.8997], ["O", 0.7559, 0.274, 0.2248], ["O", 0.1772, 0.5368, 0.1172], ["Hf", 0.2862, 0.6315, 0.4979], ["O", 0.007, 0.8402, 0.017], ["O", 0.2386, 0.3539, 0.9938], ["O", 0.8358, 0.4791, 0.7954], ["O", 0.9647, 0.3959, 0.2453], ["O", 0.9734, 0.6862, 0.5583], ["O", 0.8977, 0.4495, 0.5414], ["O", 0.1016, 0.8375, 0.7497], ["Si", 0.16, 0.9358, 0.2987], ["O", 0.3798, 0.507, 0.9508], ["O", 0.9086, 0.0939, 0.2104], ["O", 0.1761, 0.3289, 0.3272], ["O", 0.931, 0.9933, 0.8421], ["O", 0.8548, 0.2054, 0.7106]]}, "run_times": ["r²SCAN and HSE06 on the channel in our DFT code, 2 runs (3 to 12 atoms): 17 to 235 s each on 16 vCPUs (AMD EPYC, Intel Xeon).", "melt, quench and vibrations of the glass with PET-MAD, 6 runs (99 atoms): 924 to 2,653 s each on 4 vCPUs (AMD EPYC, Intel Xeon).", "r²SCAN relaxation of the glass in our DFT code, 6 runs (99 atoms): 152 to 981 s each on 16 vCPUs (AMD EPYC, Intel Xeon).", "levels of the glass in our DFT code, once with HSE06 and twice with dielectric-dependent PBE0, 6 runs (99 atoms): 371 to 793 s each on 16 vCPUs (AMD EPYC, Intel Xeon).", "melt and quench of the film with PET-MAD, 16 runs (153 atoms): 933 to 1,965 s each on 4 vCPUs (AMD EPYC, Intel Xeon).", "relaxation of the sheet on the film with PET-MAD and D3, 16 runs (189 atoms): 370 to 1,001 s each on 4 vCPUs (AMD EPYC, Intel Xeon).", "r²SCAN+rVV10 relaxation of the stack in our DFT code, 16 runs (189 atoms): 131 to 478 s each on 16 vCPUs (AMD EPYC, Intel Xeon)."]}